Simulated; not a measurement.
{"formula": "Zr5TiZn6", "space_group": "Cmmm", "property": "Bader charges", "method": {"name": "r²SCAN, with Bader's analysis of the density", "program": "our DFT code", "known_error": "In our tests on over 100 crystals, our DFT code's and VASP's mean charges of an element differed by 0.01 e in the median, and by about 0.3 e at most, in perchlorates, where our DFT code's match a calculation with all the electrons."}, "notes": ["Sites are numbered by element in the order of the structure's list, and are given only where an element's atoms differ by 0.05 e or more.", "A Bader charge is not an oxidation state: in a salt it's usually smaller, and in an alloy it also counts how the atoms share the space.", "Our own script averages the atoms' charges, and gives any maximum of the density on a bond between two like atoms of a non-metal or metalloid to those atoms.", "Electrons between the atoms, as in an electride, count as an atom's unless the density has a maximum there."], "caution": "The crystal's structure or ground state is in some doubt; see the notes after the results.", "structure": {"cell": {"a": 4.653, "b": 13.961, "c": 6.592}, "sites": [["Zr", "2a", 0, 0, 0], ["Zr", "4i", 0, 0.3306, 0], ["Zr", "4j", 0, 0.3346, 0.5], ["Ti", "2d", 0, 0, 0.5], ["Zn", "4l", 0, 0.5, 0.2571], ["Zn", "8n", 0, 0.1619, 0.2588]], "relaxed_in": "r²SCAN", "starting_structure": "a calculated one from the Alexandria database"}, "values": {"mean_charges_e": {"Zr": 1.1, "Ti": 1.05, "Zn": -1.09}, "charges_of_unlike_sites_e": {"Zn1": -1.04, "Zn2": -1.12}, "mean_basin_volumes_Å3": {"Zr": 16.7, "Ti": 13.0, "Zn": 19.6}}, "ground_state": {"method": "r²SCAN", "program": "our DFT code", "energy_above_hull_meV_per_atom": 15, "magnetic_order": "antiferromagnetic", "kind_of_order_is_decided_in_this_method": false}, "notes_on_the_results": {"notes": ["The remaining notes are on the crystal's structure and ground state.", "The magnetic order is undecided, since the lowest states are too close to rank with confidence. Only some starts reach its moments, and DFT often gives such a metal moments that the real one lacks, so this one's may not be real."]}, "run_times": {"this_property": ["Our DFT code, r²SCAN single point with Bader charges (24 atoms, 240 k-points, spin-polarised): 2.2 min on 16 vCPUs (AMD EPYC)."]}}